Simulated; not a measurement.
{"material": "amorphous La₅₆Sr₁₉Zr₁₇Ti₈ oxide", "nominal_atomic_percent": {"La": 22.13, "O": 60.47, "Sr": 7.51, "Ti": 3.16, "Zr": 6.72}, "how_its_cells_were_made": "The learned potential PET-MAD-S 1.6 cooled 6 melts of about 100 atoms (starting temperature 3400 to 4200 K) at 75 to 93 K/ps, with its pressure corrected to DFT's, to 45% of their starting temperature, and then to 300 K in a few ps. VASP, in r²SCAN+rVV10 without spin, then relaxed each glass's atoms and volume at 0 K. Springs kept the hot anions from pairing. So fast a quench leaves more disorder than a real glass has, and the composition may really crystallise or unmix.", "cells": 6, "density": {"method": "The volume that VASP's r²SCAN+rVV10 gave after the learned potential's quench.", "known_error": "It was 4% from the measured density (root mean square) in 45 oxide glasses and dense films.", "g_per_cm3": 5.64}, "thermal_conductivity": {"method": "Calculated by the harmonic theory of Allen and Feldman, in r²SCAN+rVV10 without spin, by our plane-wave PAW DFT code. That relaxed each cell's atoms again at its volume, to 0.003 eV/Å, and found its force constants by perturbation theory, at 500 eV and Γ. They were interpolated to 4×4×4 wavevectors, with the long-ranged forces of the Born charges. A mode's diffusivity sums its couplings to the others by the heat flux, and we gave that sum's delta function a Gaussian's standard deviation of 0.84 to 0.89 meV, which is four spacings of the lower half of the modes. The modes have Bose–Einstein statistics, and the structure is frozen at every temperature. Anharmonicity, the long free paths of sound waves, any electrons' heat and a film's interfaces are left out.", "known_error": "It usually reads low, and it failed its check on films. For about 55 bulk oxide glasses at room temperature, it gave a median 0.8 of the measured value, and 0.65 to 1.1 for eight in ten. About a quarter of those were measured as diffusivities, which we multiplied by our own heat capacities. For 19 oxide and nitride films the median was 0.8 too, but that range was 0.5 to 1.6, and it predicted the changes between one laboratory's films no better than assuming none. In–Zn and In–Ga–Zn oxides read 0.45 to 0.75, and no oxide of Hf or Zr could be checked. Other temperatures are nearly unchecked, and the cold values can be much lower still, as Si₃N₄'s was at 100 K.", "numerical_tests": "In tests on three to fourteen oxide cells each, other k-points, a higher cutoff or HSE06 moved the value at 300 K by under 2%. Twice the atoms moved Al₂O₃'s by 2%, and SiO₂'s by −1 ± 8%. VASP's force constants, with our own sum, agreed within 3% in two cells.", "cautions": ["Some of these results are doubtful; see the notes after them."], "at_300_k_w_per_m_k": 0.746, "its_standard_error_over_the_cells": 0.01, "by_cell_at_300_k_w_per_m_k": {"1": 0.726, "2": 0.729, "3": 0.782, "4": 0.767, "5": 0.709, "6": 0.762}, "thermal_diffusivity_at_300_k_mm2_per_s": 0.348, "by_temperature_w_per_m_k": {"100 K": 0.43, "150 K": 0.563, "200 K": 0.65, "250 K": 0.707, "300 K": 0.746, "400 K": 0.791, "500 K": 0.815, "600 K": 0.829}, "notes_on_the_results": {"cautions": ["In cells 3, 4 and 5, some interpolated modes away from Γ are imaginary, and are left out."]}}, "minimum_thermal_conductivity": {"method": "Cahill and Pohl's formula, for comparison, with the speeds of sound from Voigt's averages of VASP's r²SCAN+rVV10 elastic constants. For those a learned potential proposed how the ions follow a strain.", "known_error": "For about 75 oxides and nitrides, the value at 300 K was a median 1.0 times the measured one, and 0.7 to 1.6 for eight in ten. Such cells' Young's moduli average about a fifth under the measured ones, so the speeds are probably a tenth low.", "longitudinal_and_transverse_speeds_km_per_s": [4.57, 2.31], "at_300_k_w_per_m_k": 0.74, "at_high_temperature_w_per_m_k": 0.8}, "thermodynamics": {"method": "Our harmonic sums over the same r²SCAN+rVV10 modes of our DFT code, at constant volume.", "known_error": "They weren't checked against measurements. They leave out anharmonicity, expansion, the glass transition and the configurational entropy.", "heat_capacity_j_per_g_k": {"100 K": 0.188, "150 K": 0.266, "200 K": 0.319, "250 K": 0.355, "300 K": 0.38, "400 K": 0.409, "500 K": 0.424, "600 K": 0.433}, "vibrational_entropy_at_300_k_j_per_k_and_mole_of_atoms": 24.9, "zero_point_energy_mev_per_atom": 53.3}, "vibrations": {"method": "Our sums over the same harmonic r²SCAN+rVV10 modes and Allen–Feldman diffusivities of our DFT code, with the cells pooled. A participation ratio is 1 where all atoms share a mode's energy equally.", "known_error": "They weren't checked against measurements. In four cells of various glasses, VASP's wavenumbers agreed within about 5 cm⁻¹ (root mean square). So small a cell describes the lowest band poorly, and overstates a localised mode's participation ratio.", "columns": ["per cent of the modes", "their mean diffusivity in mm²/s", "per cent of the conductivity at 300 K", "their mean participation ratio at Γ", "per cent of the infrared intensity at Γ, by the Born charges of every cell"], "by_wavenumber_per_cm": {"0 to 50": [3.1, 0.756, 8.1, 0.21, 0.5], "50 to 100": [11.0, 0.501, 18.8, 0.27, 1.7], "100 to 150": [12.8, 0.415, 17.7, 0.31, 4.2], "150 to 200": [11.2, 0.325, 11.9, 0.39, 9.1], "200 to 250": [10.1, 0.261, 8.3, 0.4, 14.1], "250 to 300": [9.5, 0.261, 7.5, 0.36, 15.6], "300 to 350": [9.5, 0.283, 7.6, 0.34, 18.0], "350 to 400": [7.9, 0.274, 5.7, 0.34, 10.6], "400 to 450": [6.6, 0.275, 4.5, 0.3, 6.6], "450 to 500": [5.1, 0.296, 3.4, 0.27, 4.8], "500 to 550": [4.4, 0.317, 2.9, 0.28, 3.8], "550 to 600": [2.9, 0.334, 1.9, 0.24, 4.3], "600 to 650": [2.0, 0.258, 0.9, 0.16, 1.9], "650 to 700": [2.0, 0.205, 0.6, 0.11, 2.3], "700 to 750": [1.2, 0.104, 0.2, 0.08, 1.5], "750 to 800": [0.7, 0.039, 0.0, 0.04, 0.7], "800 to 850": [0.1, 0.003, 0.0, 0.03, 0.0]}}, "dielectric_response": {"method": "Perturbation theory in r²SCAN+rVV10 by our DFT code, on a shifted 2×2×2 mesh, with the ions' part from the harmonic modes at Γ. One soft mode can dominate that part in a cell, so these are medians over every cell.", "known_error": "These weren't themselves checked against measurements. In 356 oxide cells both constants were a median 2% above those of a method in VASP, whose static constant erred by about 25% against measured oxides. That one was 1.6 to 1.8 times too high for five of nine films with much La or Zr, and only 0.4 to 0.6 of the four highest measured constants, those of Nb₂O₅, SrTa₂O₆, LaLuO₃ and a bismuth borate.", "electronic_dielectric_constant": 4.18, "static_dielectric_constant": 24.8, "mean_born_charges_e": {"La": 4.06, "O": -2.55, "Sr": 2.53, "Ti": 4.1, "Zr": 4.77}}, "run_times": ["r²SCAN+rVV10 relaxation, perturbation theory with a field and Allen–Feldman sums in our DFT code, 6 runs (98 to 101 atoms): 707 to 890 s each on 16 vCPUs (AMD EPYC)."]}